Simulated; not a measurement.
{"material": "amorphous Ta₀.₆Nb₀.₄O₂.₅ on Si₃Ge", "family": "amorphous insulators on silicon, germanium and other cubic channels", "design": {"channel": "Si3Ge", "host": "Ta", "guest": "Nb", "share": 0.4, "nitrogen": 0}, "what": "one periodic stack of amorphous Ta₀.₆Nb₀.₄O₂.₅ and Si₃Ge(001), with two interfaces", "formula": "Nb13Ta19Ge24O96Si64", "method": "A stack is periodic, with two abrupt interfaces on Si₃Ge(001), and has no native oxide, interlayer, hydrogen or fixed charge. The insulator has just enough extra anions to take the electrons of the faces' cut bonds. The channel is an unstrained, ordered cell of eight atoms, and not a random alloy. The insulator was melted and quenched between the faces by the learned potential PET-MAD, with every mass set to 25 u, under restraints that keep the channel whole, its back bonds free of anions, the anions apart and the film unpolarised. Then r²SCAN relaxed it for up to about eight steps at one k-point, with the channel's inner planes held, and lined up the two sides by the potentials at their atoms. The insulator's edges are medians over 6 cells of the glass alone, which PET-MAD quenched and r²SCAN relaxed. They are from PBE0 with 1/ε∞ of exact exchange, in one snapshot of PET-MAD's zero-point and 300 K vibrations. The channel's edges are HSE06's at r²SCAN's lattice, with the valence edge raised as spin–orbit coupling raises r²SCAN's. The code is our DFT code, but for the channel's lattice and spin–orbit shift and the glass's ε∞, which are VASP's.", "check_against_measurements": {"summary": "This method failed its check, against internal photoemission from one group on 12 channels and photoemission from seven groups on silicon. Between channels, a change in the insulator's conduction edge over the channel's valence edge was 0.68 eV off (root mean square), where 0.5 was allowed and predicting no change gives 0.70. A change of insulator was 0.69 eV off for electrons, against 0.64, and 0.87 for holes, against 0.92. Without silica, both were about twice as far off as predicting no change. Against internal photoemission, the conduction edges of insulators other than silica lay 0.5 eV too low on silicon, on average, and 0.5 eV too high on germanium. Barriers for holes were 0.7 eV too high on average, and Al₂O₃'s and HfO₂'s on silicon 0.9 to 2.3 eV too high. Nine of the alloy channels weren't compared, SiGe among them. The channel's gap, which the barrier for electrons subtracts, is unchecked, as are the density, the permittivity and the bonds.", "properties": {}}, "caveats": ["The potential feels no long-range field, and it sets where the ions near the interface end up, and so the interface's dipole. Melting eight pairs again in r²SCAN moved their mean barriers by up to 0.7 eV, and the standard errors leave that out.", "A stack has a gap if r²SCAN gives it over 0.3 eV at its one k-point. The others are averaged in, and the mean is unsound if they are the majority.", "By our own rule, a cell is partly crystallised if its cations' strongest Bragg peak is over half a perfect crystal's. Glassy ones have 0.15 to 0.4 of it, and some lie between.", "The hybrid's gaps of these glasses can miss those of real films by about 2 eV either way. Silica's is 9.9 eV against a measured 8.9 (Afanas'ev and Stesmans, 2000)."], "against_photoemission": "This very pair wasn't compared. In the check's Ta₂O₅ on Si, the barrier for holes is 0.53 eV above one group's measured value. This design may miss by another amount.", "this_stack": {"electron_barrier_ev": 0.592, "hole_barrier_ev": 3.922, "r2scan_gap_at_one_k_point_ev": 0.721}, "mean_of_all_stacks": {"electron_barrier_ev": 0.557, "hole_barrier_ev": 3.958, "percent_with_a_gap": 70.0}, "partly_crystallised": false, "strongest_bragg_peak_of_the_cations": 0.27, "mean_atom_of_the_channel_faces": {"bonds_to_insulator_anions": 2.062, "bonds_to_insulator_cations": 0.062, "bonds_along_the_face": 0.0, "share_with_under_four_bonds": 0.0}, "largest_force_left_ev_angstrom": 0.044, "quench_ps": 13.8, "structure_from_learned_potential": {"lattice_angstrom": [[10.99, 0.0, 0.0], [0.0, 10.99, 0.0], [0.0, 0.0, 31.939]], "sites_fractional": [["Si", 0.9549, 0.9467, 0.4363], ["Si", 0.2496, 0.2531, 0.4302], ["Si", 0.0171, 0.5186, 0.4228], ["Si", 0.2266, 0.7119, 0.4287], ["Si", 0.5119, 0.0139, 0.4287], ["Si", 0.7255, 0.2087, 0.4406], ["Si", 0.5494, 0.5472, 0.4353], ["Si", 0.7523, 0.7495, 0.4195], ["Ge", 0.1257, 0.3702, 0.3849], ["Si", 0.3753, 0.1288, 0.388], ["Ge", 0.1167, 0.8663, 0.3911], ["Si", 0.3853, 0.6217, 0.3896], ["Ge", 0.6306, 0.3722, 0.3964], ["Si", 0.8727, 0.1147, 0.3942], ["Ge", 0.6176, 0.8772, 0.3839], ["Si", 0.8796, 0.6251, 0.3807], ["Si", 0.9938, 0.2418, 0.3464], ["Ge", 0.2471, 0.9986, 0.3464], ["Si", 0.0023, 0.7522, 0.3417], ["Ge", 0.2561, 0.5001, 0.344], ["Si", 0.5021, 0.2547, 0.3466], ["Ge", 0.7522, 0.0038, 0.344], ["Si", 0.4949, 0.7478, 0.3433], ["Ge", 0.7474, 0.4924, 0.3445], ["Si", 0.1236, 0.1264, 0.3011], ["Si", 0.3764, 0.3736, 0.3011], ["Si", 0.1236, 0.6264, 0.3011], ["Si", 0.3764, 0.8736, 0.3011], ["Si", 0.6236, 0.1264, 0.3011], ["Si", 0.8764, 0.3736, 0.3011], ["Si", 0.6236, 0.6264, 0.3011], ["Si", 0.8764, 0.8736, 0.3011], ["Si", 0.9986, 0.0014, 0.259], ["Si", 0.2514, 0.2486, 0.259], ["Si", 0.9986, 0.5014, 0.259], ["Si", 0.2514, 0.7486, 0.259], ["Si", 0.4986, 0.0014, 0.259], ["Si", 0.7514, 0.2486, 0.259], ["Si", 0.4986, 0.5014, 0.259], ["Si", 0.7514, 0.7486, 0.259], ["Ge", 0.1236, 0.3736, 0.216], ["Si", 0.3764, 0.1264, 0.216], ["Ge", 0.1236, 0.8736, 0.216], ["Si", 0.3764, 0.6264, 0.216], ["Ge", 0.6236, 0.3736, 0.216], ["Si", 0.8764, 0.1264, 0.216], ["Ge", 0.6236, 0.8736, 0.216], ["Si", 0.8764, 0.6264, 0.216], ["Si", 0.9986, 0.2486, 0.172], ["Ge", 0.2514, 0.0014, 0.172], ["Si", 0.9986, 0.7486, 0.172], ["Ge", 0.2514, 0.5014, 0.172], ["Si", 0.4986, 0.2486, 0.172], ["Ge", 0.7514, 0.0014, 0.172], ["Si", 0.4986, 0.7486, 0.172], ["Ge", 0.7514, 0.5014, 0.172], ["Si", 0.1236, 0.1264, 0.129], ["Si", 0.3764, 0.3736, 0.129], ["Si", 0.1236, 0.6264, 0.129], ["Si", 0.3764, 0.8736, 0.129], ["Si", 0.6236, 0.1264, 0.129], ["Si", 0.8764, 0.3736, 0.129], ["Si", 0.6236, 0.6264, 0.129], ["Si", 0.8764, 0.8736, 0.129], ["Si", 0.0022, 0.9951, 0.0884], ["Si", 0.2512, 0.25, 0.086], ["Si", 0.9923, 0.5077, 0.0862], ["Si", 0.2442, 0.7561, 0.0874], ["Si", 0.4958, 0.0043, 0.0857], ["Si", 0.7498, 0.252, 0.0891], ["Si", 0.4945, 0.5025, 0.0872], ["Si", 0.7531, 0.7508, 0.0848], ["Ge", 0.1115, 0.3717, 0.0464], ["Si", 0.3748, 0.1289, 0.0409], ["Ge", 0.1014, 0.8556, 0.0422], ["Si", 0.3688, 0.6322, 0.0463], ["Ge", 0.6203, 0.3705, 0.0466], ["Si", 0.8783, 0.1272, 0.0504], ["Ge", 0.6171, 0.8719, 0.0429], ["Si", 0.8865, 0.6405, 0.0387], ["Si", 0.012, 0.2236, 0.0045], ["Ge", 0.2213, 0.0074, 0.0041], ["Si", 0.0015, 0.702, 0.9747], ["Ge", 0.2211, 0.5185, 0.0064], ["Si", 0.5243, 0.2336, 0.0001], ["Ge", 0.7369, 0.0248, 0.0059], ["Si", 0.5108, 0.7257, 0.0021], ["Ge", 0.7319, 0.515, 0.0034], ["Ta", 0.2057, 0.2678, 0.5134], ["O", 0.7515, 0.248, 0.6103], ["Ta", 0.7893, 0.0429, 0.8123], ["O", 0.3551, 0.8307, 0.7811], ["O", 0.3479, 0.2376, 0.5492], ["O", 0.8731, 0.0639, 0.5522], ["Ta", 0.7801, 0.1961, 0.5489], ["Ta", 0.6262, 0.3677, 0.9083], ["O", 0.0521, 0.8184, 0.9479], ["O", 0.2661, 0.2286, 0.9175], ["O", 0.9319, 0.2547, 0.9624], ["O", 0.9807, 0.6293, 0.7081], ["O", 0.1951, 0.6196, 0.6429], ["O", 0.2799, 0.2233, 0.8305], ["O", 0.9372, 0.6328, 0.6323], ["Ta", 0.3145, 0.5347, 0.8187], ["O", 0.1268, 0.4699, 0.7144], ["O", 0.1208, 0.6127, 0.4408], ["O", 0.605, 0.1645, 0.5519], ["O", 0.1923, 0.245, 0.7481], ["O", 0.8529, 0.0866, 0.8631], ["Ta", 0.7993, 0.5911, 0.8981], ["O", 0.4886, 0.3145, 0.8787], ["O", 0.8171, 0.0139, 0.9553], ["O", 0.4782, 0.5198, 0.9179], ["O", 0.2277, 0.9978, 0.8691], ["O", 0.3134, 0.0727, 0.6137], ["Nb", 0.5956, 0.5832, 0.5323], ["O", 0.5121, 0.5163, 0.483], ["Ta", 0.437, 0.4214, 0.7115], ["O", 0.7307, 0.473, 0.9477], ["Nb", 0.9035, 0.7714, 0.6767], ["O", 0.837, 0.7068, 0.8569], ["O", 0.7728, 0.2309, 0.4883], ["O", 0.0091, 0.9799, 0.4817], ["Ta", 0.3743, 0.8525, 0.5116], ["O", 0.6148, 0.109, 0.446], ["O", 0.4602, 0.7625, 0.9565], ["Ta", 0.8695, 0.7266, 0.5789], ["O", 0.3718, 0.4867, 0.766], ["O", 0.3111, 0.3374, 0.6832], ["O", 0.9498, 0.836, 0.5469], ["O", 0.4408, 0.047, 0.7964], ["Nb", 0.0588, 0.9801, 0.5396], ["O", 0.1511, 0.116, 0.6736], ["O", 0.9637, 0.5978, 0.7962], ["O", 0.023, 0.8757, 0.6835], ["O", 0.2584, 0.9529, 0.9532], ["O", 0.9257, 0.0933, 0.7698], ["O", 0.8458, 0.8434, 0.4448], ["O", 0.8987, 0.3215, 0.5545], ["O", 0.1049, 0.3973, 0.5217], ["O", 0.4874, 0.7723, 0.6939], ["O", 0.9588, 0.5914, 0.5529], ["Nb", 0.2061, 0.9751, 0.6399], ["O", 0.2692, 0.4508, 0.8701], ["O", 0.2261, 0.6895, 0.7233], ["O", 0.8801, 0.3558, 0.7869], ["O", 0.1578, 0.1784, 0.4623], ["O", 0.0596, 0.8287, 0.8601], ["O", 0.0485, 0.267, 0.8512], ["O", 0.9409, 0.4607, 0.4613], ["Nb", 0.9578, 0.7689, 0.8205], ["O", 0.4632, 0.8482, 0.8687], ["O", 0.6246, 0.1309, 0.9882], ["O", 0.1189, 0.1302, 0.9921], ["O", 0.7441, 0.1685, 0.7003], ["O", 0.0822, 0.9613, 0.6019], ["O", 0.2818, 0.4424, 0.9628], ["Ta", 0.6516, 0.2259, 0.6553], ["O", 0.5337, 0.1278, 0.6322], ["O", 0.8956, 0.6501, 0.9431], ["O", 0.718, 0.7028, 0.557], ["O", 0.112, 0.607, 0.9793], ["O", 0.648, 0.9635, 0.8288], ["O", 0.2106, 0.027, 0.7707], ["O", 0.3147, 0.3313, 0.4679], ["O", 0.9718, 0.28, 0.7094], ["O", 0.6577, 0.6544, 0.4441], ["O", 0.9327, 0.4886, 0.874], ["O", 0.0808, 0.3758, 0.6419], ["O", 0.4998, 0.3112, 0.9572], ["Ta", 0.1458, 0.2756, 0.6924], ["O", 0.5435, 0.5, 0.5735], ["Nb", 0.8525, 0.2225, 0.746], ["O", 0.6962, 0.4691, 0.8688], ["O", 0.0418, 0.0944, 0.9097], ["Nb", 0.2158, 0.8703, 0.7531], ["Nb", 0.4944, 0.8934, 0.8147], ["O", 0.0632, 0.7875, 0.7674], ["Ta", 0.1017, 0.5973, 0.7569], ["O", 0.4474, 0.9434, 0.4679], ["Nb", 0.3259, 0.1719, 0.778], ["Ta", 0.6067, 0.7094, 0.7288], ["Ta", 0.3236, 0.7196, 0.6734], ["Nb", 0.1811, 0.863, 0.9094], ["O", 0.7617, 0.7683, 0.7126], ["O", 0.2711, 0.8977, 0.6973], ["O", 0.6159, 0.6259, 0.9973], ["O", 0.8584, 0.8857, 0.7976], ["Ta", 0.0647, 0.5338, 0.6601], ["O", 0.1146, 0.1432, 0.5415], ["O", 0.2087, 0.6583, 0.8052], ["O", 0.5881, 0.5456, 0.7304], ["O", 0.4389, 0.6193, 0.8437], ["O", 0.4385, 0.2676, 0.7491], ["O", 0.2867, 0.7557, 0.4722], ["O", 0.1377, 0.451, 0.796], ["Nb", 0.4511, 0.1235, 0.5755], ["Ta", 0.175, 0.157, 0.8759], ["O", 0.3006, 0.822, 0.6266], ["O", 0.8271, 0.8268, 0.6269], ["Ta", 0.8766, 0.136, 0.9214], ["O", 0.5868, 0.7729, 0.7818], ["O", 0.2128, 0.9046, 0.5315], ["Ta", 0.9194, 0.4575, 0.5206], ["O", 0.4753, 0.7296, 0.5298], ["O", 0.7359, 0.2383, 0.9097], ["O", 0.3976, 0.5614, 0.6787], ["O", 0.7155, 0.1742, 0.7855], ["O", 0.5714, 0.3603, 0.6772], ["Nb", 0.9917, 0.4098, 0.8261], ["O", 0.7518, 0.4944, 0.5182], ["Ta", 0.3568, 0.3824, 0.9151], ["O", 0.2778, 0.7342, 0.9033], ["O", 0.6464, 0.6882, 0.9032], ["O", 0.4415, 0.975, 0.5509], ["Nb", 0.479, 0.6922, 0.9012]]}, "structure_after_r2scan": {"lattice_angstrom": [[10.99, 0.0, 0.0], [0.0, 10.99, 0.0], [0.0, 0.0, 31.939]], "sites_fractional": [["Si", 0.9569, 0.9467, 0.4342], ["Si", 0.2509, 0.2532, 0.4287], ["Si", 0.0187, 0.5212, 0.4223], ["Si", 0.2293, 0.7118, 0.4273], ["Si", 0.5147, 0.0156, 0.427], ["Si", 0.7277, 0.2087, 0.4381], ["Si", 0.5525, 0.5474, 0.4348], ["Si", 0.7548, 0.7499, 0.4188], ["Ge", 0.1243, 0.3701, 0.3851], ["Si", 0.3769, 0.1295, 0.3874], ["Ge", 0.1196, 0.8667, 0.3908], ["Si", 0.3885, 0.6222, 0.3895], ["Ge", 0.6326, 0.3732, 0.3965], ["Si", 0.8746, 0.1141, 0.3937], ["Ge", 0.6188, 0.8762, 0.3835], ["Si", 0.8814, 0.6258, 0.3803], ["Si", 0.994, 0.2418, 0.3456], ["Ge", 0.2479, 0.9994, 0.3458], ["Si", 0.0036, 0.7531, 0.3413], ["Ge", 0.2567, 0.5006, 0.344], ["Si", 0.5033, 0.2557, 0.3461], ["Ge", 0.753, 0.0041, 0.3434], ["Si", 0.4955, 0.7478, 0.3427], ["Ge", 0.7486, 0.4935, 0.3441], ["Si", 0.1236, 0.1264, 0.3011], ["Si", 0.3764, 0.3736, 0.3011], ["Si", 0.1236, 0.6264, 0.3011], ["Si", 0.3764, 0.8736, 0.3011], ["Si", 0.6236, 0.1264, 0.3011], ["Si", 0.8764, 0.3736, 0.3011], ["Si", 0.6236, 0.6264, 0.3011], ["Si", 0.8764, 0.8736, 0.3011], ["Si", 0.9986, 0.0014, 0.259], ["Si", 0.2514, 0.2486, 0.259], ["Si", 0.9986, 0.5014, 0.259], ["Si", 0.2514, 0.7486, 0.259], ["Si", 0.4986, 0.0014, 0.259], ["Si", 0.7514, 0.2486, 0.259], ["Si", 0.4986, 0.5014, 0.259], ["Si", 0.7514, 0.7486, 0.259], ["Ge", 0.1236, 0.3736, 0.216], ["Si", 0.3764, 0.1264, 0.216], ["Ge", 0.1236, 0.8736, 0.216], ["Si", 0.3764, 0.6264, 0.216], ["Ge", 0.6236, 0.3736, 0.216], ["Si", 0.8764, 0.1264, 0.216], ["Ge", 0.6236, 0.8736, 0.216], ["Si", 0.8764, 0.6264, 0.216], ["Si", 0.9986, 0.2486, 0.172], ["Ge", 0.2514, 0.0014, 0.172], ["Si", 0.9986, 0.7486, 0.172], ["Ge", 0.2514, 0.5014, 0.172], ["Si", 0.4986, 0.2486, 0.172], ["Ge", 0.7514, 0.0014, 0.172], ["Si", 0.4986, 0.7486, 0.172], ["Ge", 0.7514, 0.5014, 0.172], ["Si", 0.1236, 0.1264, 0.129], ["Si", 0.3764, 0.3736, 0.129], ["Si", 0.1236, 0.6264, 0.129], ["Si", 0.3764, 0.8736, 0.129], ["Si", 0.6236, 0.1264, 0.129], ["Si", 0.8764, 0.3736, 0.129], ["Si", 0.6236, 0.6264, 0.129], ["Si", 0.8764, 0.8736, 0.129], ["Si", 0.0031, 0.9942, 0.0881], ["Si", 0.2505, 0.2499, 0.086], ["Si", 0.9926, 0.5068, 0.0862], ["Si", 0.2443, 0.7565, 0.0873], ["Si", 0.4959, 0.0047, 0.0858], ["Si", 0.7495, 0.252, 0.0892], ["Si", 0.4944, 0.5021, 0.0874], ["Si", 0.7532, 0.7508, 0.0845], ["Ge", 0.1099, 0.3697, 0.0457], ["Si", 0.3737, 0.128, 0.0406], ["Ge", 0.1, 0.853, 0.0411], ["Si", 0.3679, 0.6304, 0.0462], ["Ge", 0.6177, 0.3687, 0.0464], ["Si", 0.8773, 0.1258, 0.0504], ["Ge", 0.6165, 0.8723, 0.0426], ["Si", 0.8845, 0.6368, 0.0379], ["Si", 0.0109, 0.2199, 0.0044], ["Ge", 0.2206, 0.0066, 0.0053], ["Si", 0.9993, 0.6969, 0.976], ["Ge", 0.2199, 0.5172, 0.0069], ["Si", 0.5236, 0.2309, 0.0008], ["Ge", 0.7358, 0.0249, 0.0063], ["Si", 0.511, 0.724, 0.003], ["Ge", 0.7282, 0.5132, 0.0042], ["Ta", 0.2097, 0.2705, 0.5119], ["O", 0.7514, 0.2548, 0.6078], ["Ta", 0.7857, 0.0409, 0.8116], ["O", 0.3423, 0.8364, 0.7814], ["O", 0.3539, 0.2375, 0.5467], ["O", 0.8767, 0.0656, 0.5503], ["Ta", 0.785, 0.1986, 0.5461], ["Ta", 0.626, 0.3603, 0.909], ["O", 0.0468, 0.814, 0.9478], ["O", 0.2656, 0.2227, 0.9159], ["O", 0.9321, 0.2498, 0.9613], ["O", 0.9821, 0.6339, 0.7087], ["O", 0.1911, 0.6255, 0.6429], ["O", 0.2779, 0.2228, 0.829], ["O", 0.9325, 0.6378, 0.6341], ["Ta", 0.3166, 0.5284, 0.8191], ["O", 0.1265, 0.4728, 0.7143], ["O", 0.1239, 0.6132, 0.4402], ["O", 0.6099, 0.1655, 0.5497], ["O", 0.1951, 0.2498, 0.7464], ["O", 0.8498, 0.0819, 0.8621], ["Ta", 0.7953, 0.5868, 0.8986], ["O", 0.4873, 0.3141, 0.8788], ["O", 0.8168, 0.0097, 0.9552], ["O", 0.47, 0.5209, 0.9184], ["O", 0.2258, 0.9928, 0.8676], ["O", 0.3185, 0.0747, 0.6113], ["Nb", 0.6002, 0.5861, 0.5313], ["O", 0.518, 0.515, 0.4829], ["Ta", 0.4385, 0.4218, 0.7105], ["O", 0.7271, 0.4683, 0.9479], ["Nb", 0.9036, 0.7774, 0.6781], ["O", 0.8294, 0.7014, 0.8561], ["O", 0.7771, 0.2322, 0.486], ["O", 0.0121, 0.9808, 0.4801], ["Ta", 0.3775, 0.8529, 0.5096], ["O", 0.6174, 0.1095, 0.4451], ["O", 0.4582, 0.7631, 0.9572], ["Ta", 0.8737, 0.7306, 0.5795], ["O", 0.3728, 0.482, 0.7657], ["O", 0.3112, 0.3403, 0.6814], ["O", 0.9557, 0.8369, 0.5466], ["O", 0.4353, 0.0466, 0.7953], ["Nb", 0.0621, 0.9826, 0.5373], ["O", 0.1565, 0.1202, 0.6716], ["O", 0.9639, 0.5968, 0.7961], ["O", 0.0238, 0.8794, 0.6883], ["O", 0.2542, 0.9509, 0.9531], ["O", 0.9228, 0.0884, 0.7681], ["O", 0.8481, 0.8443, 0.4441], ["O", 0.9053, 0.321, 0.5528], ["O", 0.1094, 0.4007, 0.5204], ["O", 0.487, 0.7726, 0.6931], ["O", 0.962, 0.5923, 0.5554], ["Nb", 0.2119, 0.9784, 0.6377], ["O", 0.2671, 0.4474, 0.8706], ["O", 0.2251, 0.6936, 0.7232], ["O", 0.8806, 0.3538, 0.7858], ["O", 0.1613, 0.1784, 0.4617], ["O", 0.0518, 0.8263, 0.8603], ["O", 0.0464, 0.2632, 0.8502], ["O", 0.942, 0.4676, 0.4617], ["Nb", 0.9507, 0.7669, 0.8212], ["O", 0.462, 0.8464, 0.8685], ["O", 0.6255, 0.1314, 0.987], ["O", 0.1169, 0.1269, 0.991], ["O", 0.7454, 0.1699, 0.6981], ["O", 0.086, 0.9621, 0.6015], ["O", 0.2777, 0.4352, 0.9632], ["Ta", 0.654, 0.2298, 0.653], ["O", 0.5391, 0.1292, 0.6298], ["O", 0.8956, 0.6441, 0.9421], ["O", 0.7227, 0.7071, 0.5577], ["O", 0.1134, 0.6043, 0.9778], ["O", 0.6406, 0.9654, 0.8263], ["O", 0.2091, 0.033, 0.7668], ["O", 0.3155, 0.334, 0.466], ["O", 0.9734, 0.2779, 0.7093], ["O", 0.6608, 0.6546, 0.4439], ["O", 0.9287, 0.486, 0.8729], ["O", 0.0784, 0.38, 0.642], ["O", 0.4979, 0.3084, 0.9573], ["Ta", 0.1466, 0.2787, 0.6909], ["O", 0.5466, 0.5055, 0.5729], ["Nb", 0.8513, 0.2196, 0.7449], ["O", 0.6925, 0.4644, 0.8695], ["O", 0.0408, 0.0875, 0.9079], ["Nb", 0.207, 0.8751, 0.7507], ["Nb", 0.4864, 0.8919, 0.8144], ["O", 0.0631, 0.7869, 0.7694], ["Ta", 0.1033, 0.5976, 0.758], ["O", 0.4496, 0.9457, 0.4665], ["Nb", 0.3264, 0.1739, 0.7764], ["Ta", 0.6043, 0.709, 0.7284], ["Ta", 0.3225, 0.7225, 0.6728], ["Nb", 0.1766, 0.8615, 0.9106], ["O", 0.7588, 0.7679, 0.7123], ["O", 0.2713, 0.8991, 0.6952], ["O", 0.6171, 0.6271, 0.9945], ["O", 0.8516, 0.8822, 0.7966], ["Ta", 0.0623, 0.538, 0.6605], ["O", 0.1183, 0.145, 0.5406], ["O", 0.2125, 0.6526, 0.8048], ["O", 0.5864, 0.5452, 0.7292], ["O", 0.4374, 0.6171, 0.8437], ["O", 0.4407, 0.2653, 0.7463], ["O", 0.2892, 0.7561, 0.471], ["O", 0.136, 0.4479, 0.7958], ["Nb", 0.4572, 0.1246, 0.5729], ["Ta", 0.1742, 0.1518, 0.8744], ["O", 0.3046, 0.8231, 0.6252], ["O", 0.8374, 0.8364, 0.6274], ["Ta", 0.8767, 0.1305, 0.9214], ["O", 0.5762, 0.7728, 0.7811], ["O", 0.2157, 0.9079, 0.5298], ["Ta", 0.9255, 0.4613, 0.5209], ["O", 0.4804, 0.7319, 0.5279], ["O", 0.736, 0.2327, 0.9088], ["O", 0.3941, 0.563, 0.6788], ["O", 0.7155, 0.1747, 0.7843], ["O", 0.5707, 0.3636, 0.6747], ["Nb", 0.99, 0.4065, 0.8257], ["O", 0.7572, 0.4973, 0.5193], ["Ta", 0.3541, 0.3781, 0.9159], ["O", 0.2751, 0.734, 0.9036], ["O", 0.6431, 0.6855, 0.9038], ["O", 0.4461, 0.9757, 0.5494], ["Nb", 0.4754, 0.6907, 0.9028]]}, "definitions": "The barrier for holes is the channel's valence edge less the insulator's, and that for electrons is the insulator's conduction edge less the channel's. By our own rule, the glass's valence edge passes over one filled level for every 20 anions, which in oxides usually puts it 0.2 to 0.7 eV under the highest, and with nitrogen can put it further. Its conduction edge passes over up to as many empty levels that are spread over fewer than ten atoms.", "run_times": ["r²SCAN and HSE06 on the channel's crystal in our DFT code (8 atoms): 120 s on 16 vCPUs (Intel Xeon).", "melt, quench and vibrations of the glass with PET-MAD, 6 runs (98 atoms): 1,461 to 2,230 s each on 4 vCPUs (AMD EPYC).", "r²SCAN relaxation of the glass in our DFT code, 6 runs (98 atoms): 199 to 407 s each on 16 vCPUs (AMD EPYC).", "levels of the glass in our DFT code, once with HSE06 and twice with dielectric-dependent PBE0, 6 runs (98 atoms): 219 to 662 s each on 16 vCPUs (AMD EPYC, Intel Xeon).", "melt and quench of the insulator on the channel with PET-MAD, 10 runs (216 atoms): 791 to 1,218 s each on 16 vCPUs (AMD EPYC, Intel Xeon).", "r²SCAN relaxation of the stack in our DFT code, 10 runs (216 atoms): 225 to 637 s each on 16 vCPUs (AMD EPYC, Intel Xeon)."]}